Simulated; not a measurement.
{"formula": "Ag2MnF5", "space_group": "C2/c", "property": "band gap", "method": {"name": "HSE06, without phonons or spin–orbit coupling", "program": "dft", "known_error": "In our tests on 44 magnetic insulators of 3d metals, HSE06 missed the measured gap, mostly an edge of absorption, by 0.7 eV on average, and was usually too wide."}, "notes": ["Excitations within a partly filled d shell can absorb light far below this gap.", "Coordinates of k are in the reciprocal axes of the conventional cell.", "The remaining notes are on the crystal's structure and ground state.", "r²SCAN+U can choose the wrong magnetic order, or give one to a crystal that really has none."], "values": {"band_gap_eV": 3.63, "gap_type": "indirect", "valence_top_at": "Γ", "conduction_bottom_at": "zone-boundary point k = (0.5, 0.5, 0)", "least_direct_gap_eV": 3.69, "least_direct_gap_at": "zone-boundary point k = (0.5, 0.5, −0.5)", "sizes_of_the_largest_moments_within_atomic_spheres_μB": {"Mn": 3.29}}, "structure": {"cell": {"a": 10.846, "b": 5.484, "c": 8.093, "beta": 112.79}, "sites": [["Ag", "8f", 0.1464, 0.4723, 0.325], ["Mn", "4a", 0, 0, 0], ["F", "4e", 0, 0.1036, 0.25], ["F", "8f", 0.1299, 0.2356, 0.0354], ["F", "8f", 0.1363, 0.2346, 0.5995]], "relaxed_in": "r²SCAN+U (U = 1.7 eV on Mn)", "starting_structure": "a calculated one from the Open Quantum Materials Database"}, "ground_state": {"method": "r²SCAN+U", "program": "dft", "energy_above_hull_meV_per_atom": 0, "band_gap_eV": 1.88, "magnetic_order": "antiferromagnetic"}, "run_times": {"this_property": ["HSE06 single point with band energies (16 atoms, 30 k-points, bands at 5 k-points, spin-polarised): 62 s on 16 vCPUs (AMD EPYC)."]}}